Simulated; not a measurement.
{"property": "adsorption energy beyond DFT", "adsorbate": "AlCl3", "adsorbate_name": "aluminium trichloride", "adsorbate_formula": "AlCl3", "surface": "a free monolayer of MoS₂", "series": ["Adsorption of the methylaluminium chlorides on a free monolayer of MoS₂, changing the number of Cl", "Adsorption of compounds of Al on a free monolayer of MoS₂, changing the ligands", "Adsorption of the compounds MCl3 on a free monolayer of MoS₂, changing the central atom M", "Adsorption of AlCl3 on layered materials, changing the material"], "definition": "The energy of the slab with one adsorbate, less those of the relaxed clean slab and the free adsorbate, so that a negative one means binding. It has no zero-point, thermal or spin–orbit term.", "slab": "The sheet has the bulk crystal's lattice, and one atom is held so that it can't drift. Its cell has 32 S and 16 Mo, and one adsorbate on one side, which is 0.72 per nm².", "structures": "A value beyond DFT is from single points on r²SCAN+rVV10's lattice and structures, and not at its own minimum. The structure with the adsorbate is the lowest found in which it stays whole, from poses that learned potentials proposed. Its Al is bonded to 1 S of the surface.", "methods": {"RPA": "Exact exchange and the RPA's correlation on PBEsol's orbitals, with PAW, cutoffs of 570 eV for the orbitals and 200 eV for the response, and the DFT code's own corrections for that cutoff and for the mesh. It takes the whole slab, without spin, in a cell 18 Å high, with the k-point (0.5, 0.5), and the free adsorbate in a box. rSE adds renormalised single excitations.", "the functionals": "Plane-wave PAW DFT, with a dipole correction and Gaussian smearing of 0.01 eV, extrapolated to none. r²SCAN+rVV10 relaxed the slabs at a cutoff of 570 eV with a shifted 2×2 mesh. rev-vdW-DF2, RPBE-D3, HSE06-D3 and ωB97M-V are self-consistent single points on those structures, at 510 eV (570 for ωB97M-V). D3 is the dftd3 library's, with zero damping for RPBE and Becke–Johnson damping for HSE06. The free adsorbate is in a box, at Γ. The DFT code's cutoffs are the middle of a smooth edge, and its single points have its search for lower electronic states. The slab's runs have no spin, and that with the adsorbate was tested for a magnetic state."}, "known_errors": {"beyond DFT": "This sort of face and adsorbate is unchecked against measurements. In 76 adsorptions on covalent faces, mostly weak ones (with a median of 0.4 eV), correcting a cluster to CCSD(T) moved RPA+rSE by 0.03 eV (6%) on average, and the RPA alone lay 0.09 eV (17%) from the result. In tests of convergence alone, a finer mesh or a higher response cutoff moved the RPA by 0.01 eV (1%) on average.", "the functionals": "Against 9 measured energies of hydrocarbons, N₂ and CO on graphite or graphene, r²SCAN+rVV10 passed our check. It missed them by 0.01 eV on average (3% of their mean), and changes between like cases by 0.02 eV (7%). The other methods' errors in the energies were 6% in rev-vdW-DF2 and 6% in RPBE-D3. None of those adsorbates had Al or Cl, so this case counts as unchecked. In 76 adsorptions of molecules on silicon and, less often, its oxide and nitride, mostly weak ones, the mean differences from our values corrected to CCSD(T) were 8% (0.05 eV) for r²SCAN+rVV10, 10% for rev-vdW-DF2, 12% for ωB97M-V, 15% for RPBE-D3 and 17% for HSE06-D3. In 70 random cases, two searches that were at least as thorough as this one differed by over 0.05 eV in five (by up to 1.2 eV, or about 50%), and in a sixth only one of them found a minimum with the molecule whole. So a lower structure is missed in a few per cent or more. In 25 cases, 1.3 to 2 times the area moved the energy by 0.02 eV on average (1%), and 0.19 at most. In 27 cases on nine crystalline faces, a slab half as thick again moved it by 0.01 eV on average (1%) and 0.08 at most, but on rutile TiO₂(110) the thickness moved it by up to 0.3 eV (12%)."}, "notes": ["The energies count from a single molecule, but its vapour can be largely dimers or larger clusters, from which it would bind less strongly."], "adsorption_energy_eV": {"RPA+rSE": -0.78, "RPA": -0.59, "r²SCAN+rVV10": -0.75, "rev-vdW-DF2": -0.71, "RPBE-D3": -0.81, "HSE06-D3": -1.09, "ωB97M-V": -0.8}, "agreement": "All the methods agree on the sign.", "parts_of_RPA+rSE_eV": {"without_correlation": 0.66, "RPA_correlation": -1.25, "single_excitations": -0.19}, "structure": {"about": "In Å, from the slab's nearest atom, with z along the outward normal.", "cell_ang": [[12.693, 0.0, 0.0], [-6.346, 10.992, 0.0], [0.0, 0.0, 24.0]], "adsorbate": ["Al 0.00 0.00 2.52", "Cl 1.78 -1.03 2.94", "Cl -1.78 -1.02 2.94", "Cl 0.01 2.06 2.94"], "nearest_atoms_of_the_slab": ["S 0.00 0.00 0.00", "S 1.60 2.77 -0.03", "S 1.60 -2.77 -0.03", "S 3.20 0.01 -0.03", "S -3.20 0.00 -0.03", "S -1.60 2.77 -0.03", "S -1.60 -2.77 -0.03", "Mo 1.60 0.93 -1.56", "Mo 0.00 -1.85 -1.56", "Mo -1.60 0.93 -1.56"]}, "run_times": ["the RPA on PBEsol's orbitals, in the DFT code, 2 runs (48 to 52 atoms): 45 to 55 s each on one H200.", "the RPA on PBEsol's orbitals, for the free adsorbate, in the DFT code (4 atoms): 21 s on one H100."]}